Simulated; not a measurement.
{"formula": "Rb3ErSc2Se6", "space_group": "C2/m", "property": "refractive index and optical absorption", "method": {"name": "r²SCAN+rVV10 by independent particles, moved to HSE06's gap, without excitons, local fields, phonons or spin–orbit coupling", "program": "our DFT code", "known_error": "We have no test with 4f electrons held in the core, and in our tests on 54 other crystals with direct gaps over 1.2 eV, it missed the refractive index measured below the gap by 3% on average."}, "notes": ["The 4f electrons of Er are held in the core, so every transition from or to them is missing, and the real crystal can absorb light below these onsets.", "The onsets share the error of HSE06's gap. In our tests on six semiconductors with 4f electrons in the core, HSE06's gap was narrower than the measured one, mostly an edge of absorption, by 0.35 eV on average and by up to 0.6.", "Coordinates of k are in the reciprocal axes of the conventional cell.", "The remaining notes are on the crystal's structure and ground state.", "Er is calculated as trivalent, with its 4f electrons held in the core, so their moment and levels are left out. Its PAW file is pslibrary's, regenerated with an added f projector that was set by agreement with VASP.", "The gap in r²SCAN+rVV10 is typically 20 to 30% too narrow, by our tests."], "caution": "Some of these results are doubtful; see the notes after them.", "structure": {"cell": {"a": 7.013, "b": 12.145, "c": 8.2, "beta": 106.58}, "sites": [["Rb", "2a", 0, 0, 0], ["Rb", "4g", 0, 0.3359, 0], ["Er", "2d", 0, 0.5, 0.5], ["Sc", "4h", 0, 0.1669, 0.5], ["Se", "4i", 0.2206, 0, 0.6897], ["Se", "8j", 0.235, 0.3287, 0.6908]], "relaxed_in": "r²SCAN+rVV10", "starting_structure": "a calculated one from the Alexandria database"}, "values": {"refractive_index_at_long_wavelengths": 2.35, "electronic_permittivity": 5.51, "refractive_index_at_589_nm": 2.53, "refractive_index_at_589_nm_by_polarisation": {"perpendicular to the ab plane": 2.39, "along b": 2.59, "along a": 2.59}, "birefringence_at_long_wavelengths": 0.135, "birefringence_at_589_nm": 0.203, "abbe_number": null, "onset_of_direct_absorption_at_1_per_μm_eV": 3.18, "onset_above_band_gap_eV": 0.76, "onset_of_direct_absorption_at_10_per_μm_eV": 3.29, "direct_absorption_at_589_nm_per_μm": 0, "efficiency_of_an_ideal_solar_cell_0.5_μm_thick_by_direct_absorption_percent": 2.2}, "ground_state": {"method": "r²SCAN+rVV10", "program": "our DFT code", "energy_above_hull_meV_per_atom": 4, "magnetic_order_without_4f_moments": "none"}, "notes_on_the_results": {"notes": ["Every transition is moved up by 0.62 eV, which makes the least direct gap 3.07 eV, as in HSE06. The band gap in HSE06 is 2.42 eV, and without phonons nothing is absorbed between the two.", "The transition across r²SCAN+rVV10's least direct gap, at a point near k = (0, 0.85, 0), is forbidden or nearly so: its Kane energy 2|p|²/m is under 0.01 eV. The first transition at that point whose mean Kane energy is 1 eV or more lies 0.57 eV higher.", "Some polarisation reaches 1 per μm at 3.18 eV, and at 3.31 eV all of them do, a spread of 0.13 eV. The first polarisation lies along a and the last perpendicular to the ab plane, 89° apart.", "Up to 10 eV, the mean ε₂, smoothed by 0.1 eV, has peaks of 8.0 at 3.7 eV, 6.6 at 5.6 eV and 6.0 at 7.8 eV.", "The mean index rises by 0.1745 from 656 to 486 nm, for an Abbe number of 8.8, which doesn't count, since with phonons the crystal would absorb some of that light across its indirect gap.", "Sunlight (AM1.5G) offers 7.2 mA/cm² above the band gap of 2.42 eV, of which a film 500 nm thick on a mirror, with no reflection at its front, absorbs 1.1 by direct transitions. With only the radiative loss of a perfect absorber with that gap, a film's efficiency would be 2.2%. With so indirect a gap a real film also absorbs with a phonon's help, as silicon does, and could be far more efficient."]}, "run_times": {"this_property": ["Our DFT code, HSE06 single point with band energies (12 atoms, 30 k-points, bands at 6 k-points): 3.8 min on 16 vCPUs (Intel Xeon).", "Our DFT code, r²SCAN+rVV10 single point with independent-particle optics (12 atoms, 48 k-points, 153 bands, k·p interpolation between the k-points): 48 s on 4 vCPUs (AMD EPYC).", "Our DFT code, r²SCAN+rVV10 single point with independent-particle optics (12 atoms, 48 k-points, 1 k-point for the optics, 38 empty bands): 21 s on 4 vCPUs (AMD EPYC).", "Together these used 66 vCPU-minutes."]}}